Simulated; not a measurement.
{"formula": "NaGaO2", "space_group": "Pna2_1", "property": "point defect", "of": {"defect": "Na vacancy"}, "method": {"name": "HSE06 supercell at one k-point, with the atoms held where r²SCAN left them after a search in PBEsol, and corrected for its size", "program": "VASP 6.6.1, with our DFT code for the band gap and the permittivities, and pydefect 0.10.1 for the correction", "known_error": "This sort of defect wasn't checked systematically, but donors' levels deeper than 0.1 eV were 0.3 eV from measured ones on average, and anion vacancies' 0.5 eV; it binds localised holes less deeply than our study in r²SCAN, by up to 2 eV in the widest gaps."}, "notes": ["Charges from +3 to −1 were calculated, in a supercell of 64 atoms whose images lie 10.5 Å apart. There, at one mean-value k-point, away from Γ, VASP relaxed 13 defect structures with PBEsol, and then, with r²SCAN, the best at each charge that the defect held. A relaxation stops, often at its first step in the second functional, once it is predicted to gain under 4 meV more in the first or 8 meV in the second, and that gain is counted. One that runs out of steps may have up to 50 meV left. The size correction (after Kumagai and Oba) uses a static permittivity of 5.3 to 6.8 by axis.", "Only the nearest neighbours are listed, so longer bonds may be left out.", "The remaining notes are on the crystal's structure and ground state.", "The gap in r²SCAN is typically 20 to 30% too narrow, by our tests."], "caution": "Some of these results are doubtful; see the notes after them.", "structure": {"cell": {"a": 5.516, "b": 7.189, "c": 5.284}, "sites": [["Na", "4a", 0.0673, 0.1225, 0], ["Ga", "4a", 0.0639, 0.6262, 0.0159], ["O", "4a", 0.0398, 0.5888, 0.3617], ["O", "4a", 0.1124, 0.1632, 0.4353]], "relaxed_in": "r²SCAN", "starting_structure": "a measured one from the Crystallography Open Database"}, "values": {"host_band_gap_eV": 4.66, "stable_charges": null, "transition_levels": [{"charges": "+2/0", "above_valence_band_eV": null, "below_conduction_band_eV": null}, {"charges": "0/-1", "above_valence_band_eV": 0.98, "below_conduction_band_eV": 3.67}]}, "ground_state": {"method": "r²SCAN", "program": "our DFT code", "energy_above_hull_meV_per_atom": 0, "magnetic_order": "none"}, "notes_on_the_results": {"notes": ["VASP then ran HSE06 on three of the defect's structures and on the perfect cell, with the atoms held. Those are the states that were stable in r²SCAN or might become so, and the hybrid hasn't tested any other charge. The valence-band top is the perfect cell's highest level, moved by r²SCAN's step from its k-point to the true top, and the gap of 4.7 eV is HSE06's by our DFT code.", "As the Fermi level rises through the gap, the defect's charge seems to go from +2 to 0, then −1. (+2/0) isn't settled: at a charge of +1, a further electron may well be held like the one before it, but this method can't show by how much. Whatever that state's energy, the charges +2 and 0 cross 0.37 eV above the valence-band top and 4.29 eV below the conduction-band bottom. The charge of 0 may not be stable at all, since the state at a charge of +1 may lie lower. (0/−1) lies 0.98 eV above the valence-band top and 3.67 eV below the conduction-band bottom.", "Counting from the valence-band top, the study from r²SCAN's energies, in the same gap, has (0/−1) at 1.77 eV. That study's energy at a charge of 0 isn't plain r²SCAN's, whose self-interaction tends to spread a carrier. The trapped hole's energy is taken from its orbital, as calculated in the same structure without that carrier.", "At a charge of −1, its 4 nearest O (at first 2.28 to 2.33 Å away) move by up to 0.2 Å outwards. At a charge of 0, with one unpaired electron and 83% of the atoms' spin on one O, its 4 nearest O (at first 2.28 to 2.33 Å away) move by up to 0.2 Å outwards. At a charge of +2, with one unpaired electron and 95% of the atoms' spin on two O, one O atom nearby moves 1.7 Å, and then has 1 O at 1.33 Å.", "At a charge of +2, HSE06 leaves a force of 0.8 eV/Å, net of any in the perfect cell, on an atom, so that state might gain up to some tenths of an eV by relaxing. With self-interaction taken out, the study in r²SCAN traps a hole 1.77 eV from the valence-band top, at a charge of 0. Methods can differ by half an eV or more on such a carrier, even on one structure.", "No starting structure put a second hole into the first one's distortion, so a state with two may lie lower than any here, which would deepen its level or add one.", "The study in r²SCAN has these doubts, which the hybrid hasn't tested. With the Fermi level at the valence-band top, Ga on Na's site and a distant vacancy of Ga together cost 1.6 eV less, so there this vacancy may turn into such a pair.", "HSE06 often makes so wide a gap too narrow, by a few tenths of an eV or, in the widest, by over 2 eV, so levels may lie further from one edge or both than is given, and one just inside the true gap may be missed."]}, "run_times": {"this_property": ["Our DFT code, r²SCAN single point (16 atoms, 48 k-points): 7 s on 4 vCPUs (AMD EPYC).", "Our DFT code, HSE06 single point with band energies (16 atoms, 36 k-points, bands at 1 k-point): 28 s on 16 vCPUs (Intel Xeon).", "Our DFT code, r²SCAN single point with band energies (16 atoms, 96 k-points, bands at 4 k-points): 17 s on 4 vCPUs (Intel Xeon 6975P-C).", "Our DFT code, r²SCAN DFPT Γ-point phonons, permittivity and Born charges with their ground state (16 atoms, 48 k-points, further k-points of its own for the field's response): 1.7 min on 4 vCPUs (Intel Xeon 6975P-C).", "pydefect, finite-size charge corrections, 26 runs: 2 to 4 s each on 4 vCPUs, summing to 71 s.", "Its runs, timed or not, include those on the perfect crystal, and the semilocal search for the defect's structures."]}}